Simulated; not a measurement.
{"material": "amorphous SiO₂/largely crystalline HfO₂ with an oxide layer of 75% Y and 25% Mg", "family": "dipole layers between amorphous silica and largely crystalline hafnia", "design": {"dopant": "Mg", "codopant": "Y", "share": 75}, "added_cations_1e14_per_cm2": {"Mg": 1.81, "Y": 5.44}, "method": "Learned potentials made this structure. NEP89 quenched the two films, and PET-MAD relaxed them, and then, with every mass set to 25 u, melted the middle of the stack at 5000 K, held it at 3200 K for 4.5 ps, cooled it to 1400 K in 9 ps and then to 100 K, and relaxed it. r²SCAN at 500 eV (PAW, Γ point, dipole correction) then relaxed it for up to 12 steps, towards 0.12 eV/Å. Atoms tagged 0 stayed where the potentials put them, and those tagged 2 moved as one body. The undoped stacks' and crystalline oxides' values were calculated beforehand in the DFT code, with the same PAW files. A threshold shift is the vacuum step of a blank, which is the same stack with a layer of HfO₂, less this stack's.", "check_against_measurements": "This method missed its check: for six elements, differences between mean shifts were 0.32 V off, where 0.25 was allowed and predicting no change gives 0.44. That supports a large change's direction, and not its size. The other quantities are unchecked. Measured with Y alone, in other stacks: −0.14 V for 0.1 nm of its oxide, and −0.22 V for 0.7 nm (Zheng et al., IEEE Transactions on Electron Devices, 2022).", "limits": "There is no silicon channel, gate metal or fixed charge, and the layer was put at the interface by hand. The potentials have no explicit long-range electrostatics. PET-MAD's energies favour large dipoles more than r²SCAN's do, so it probably exaggerates differences between layers. The slab's free faces can set its gap. The melt's height is fixed by an assumed volume for each oxide, which the added thickness mostly repeats.", "note": "This is one small glass. Its step scatters from glass to glass by 0.6 to 1.2 V, depending on the layer, so only the mean of many is a prediction. A state's shares are as the DFT code divides it among the atoms, and another division would give other shares.", "zero_of_the_shifts": "The blank only adds HfO₂ to HfO₂, which should shift nothing, yet its vacuum step lies 0.26 ± 0.05 V from that of the stack with no layer, for an unknown cause. So the zero of these shifts is unsure by about that much, and those from the blank were mostly more negative than the measured ones.", "threshold_shift_of_all_cells_V": {"mean": -0.417, "standard_error": 0.074, "cells": 127, "mean_from_the_stack_with_no_layer": -0.151}, "r2SCAN": {"vacuum_step_hafnia_less_silica_eV": -1.279, "slab_gap_eV": 4.475, "highest_filled_state_shares": {"Si": 0.0, "O": 0.94, "Hf": 0.01, "Y": 0.04, "Mg": 0.01}, "lowest_empty_state_shares": {"Si": 0.0, "O": 0.4, "Hf": 0.59, "Y": 0.0, "Mg": 0.0}, "threshold_shift_V": -0.516, "largest_force_left_eV_per_angstrom": 0.088, "dopants": {"Mg": {"effective_coordination_number": 3.94, "oxygen_bond_angstrom": 2.011, "share_of_its_oxygens_on_Si": 0.38, "share_of_its_oxygens_on_Hf": 0.5}, "Y": {"effective_coordination_number": 4.97, "oxygen_bond_angstrom": 2.258, "share_of_its_oxygens_on_Si": 0.45, "share_of_its_oxygens_on_Hf": 0.45}}, "Si_O_Si_bridges": 45, "oxygens_on_one_Si": 7, "O_O_bonds": 0}, "structure_from_the_learned_potentials": {"cell_angstrom": [10.5, 10.5, 29.0], "elements": "Si O O Si O O Si O O O O O O O O O O O Si Si O Si O O O O Si Si O O Si O O Si Si O Si O Si Si O O O O Si Si O O O O O O O Si Si O O O Si Si Si O O Si O O O Si O O O Si O O O O Hf O O O O Hf O O O O Hf O O O O O O Hf O Hf O O Hf O O O O Hf Hf Hf Hf Hf O Hf Hf Hf Hf O Hf Hf Hf O Hf O O O O Hf O Hf O O O O O O O O O O Hf O O Hf O Hf O O O O Y O Mg Y Mg Y O O O O O O Y Y O O Y", "tags": "0010011010001101100100001001101110110010011110000110110111001001011101011112112111121122221212222122122211212111212211221112211122121222112221121111111111111111111", "positions_angstrom": [[9.808, 4.388, 6.086], [6.827, 3.411, 7.88], [9.195, 6.311, 13.991], [0.954, 9.727, 6.534], [6.502, 7.398, 5.538], [4.536, 6.96, 15.082], [2.97, 4.448, 9.248], [2.878, 5.903, 8.442], [8.492, 7.211, 9.925], [0.759, 0.532, 5.548], [5.803, 4.938, 6.09], [9.678, 7.114, 7.542], [6.295, 4.884, 16.148], [3.901, 10.097, 11.269], [9.866, 4.404, 7.701], [3.404, 8.552, 9.306], [7.513, 8.488, 13.265], [4.779, 7.23, 7.375], [6.358, 0.833, 6.522], [7.646, 1.292, 10.69], [8.28, 4.0, 5.692], [10.03, 7.358, 5.978], [0.396, 3.266, 5.594], [7.738, 0.859, 7.42], [6.26, 4.501, 10.269], [0.888, 8.255, 5.852], [6.811, 3.658, 6.284], [9.778, 6.428, 10.681], [1.338, 10.014, 11.285], [4.859, 0.7, 7.238], [0.212, 4.224, 8.992], [2.744, 7.871, 11.86], [8.967, 5.196, 11.465], [3.263, 0.778, 7.672], [5.887, 3.385, 9.213], [2.742, 4.38, 10.888], [3.914, 7.117, 8.718], [10.159, 9.804, 7.556], [6.366, 9.444, 12.565], [6.037, 6.415, 6.733], [4.265, 3.652, 8.699], [2.609, 3.937, 13.539], [6.354, 1.944, 9.916], [1.668, 3.686, 8.688], [3.993, 8.445, 10.902], [0.844, 1.93, 6.399], [7.196, 6.24, 7.892], [6.655, 10.052, 5.541], [10.175, 5.834, 5.412], [2.427, 1.885, 11.686], [0.303, 5.683, 9.713], [2.39, 1.992, 6.962], [0.094, 7.594, 11.379], [2.634, 0.5, 10.838], [7.415, 8.677, 5.935], [4.54, 8.357, 18.011], [9.905, 3.23, 9.941], [2.912, 0.911, 9.276], [9.21, 0.554, 8.068], [8.287, 7.394, 8.31], [2.086, 3.437, 12.09], [6.299, 2.237, 5.677], [8.869, 8.301, 5.291], [1.262, 8.544, 12.023], [10.222, 1.77, 7.598], [8.364, 2.436, 11.702], [7.118, 0.091, 11.655], [9.497, 3.576, 11.449], [7.6, 8.695, 7.577], [8.786, 0.637, 9.664], [2.43, 9.941, 7.202], [10.313, 7.332, 14.486], [6.382, 0.308, 19.982], [6.194, 5.584, 13.369], [2.608, 2.727, 19.408], [6.325, 9.077, 23.698], [2.956, 4.366, 18.288], [9.847, 8.01, 19.529], [2.827, 9.08, 23.7], [9.814, 0.642, 15.624], [1.468, 8.121, 17.811], [8.733, 2.131, 16.308], [10.095, 3.746, 16.208], [4.572, 6.674, 21.696], [1.343, 0.362, 17.904], [6.588, 8.137, 19.42], [4.57, 2.676, 23.272], [9.823, 6.638, 23.657], [1.074, 9.399, 21.887], [2.824, 3.825, 23.709], [6.588, 8.92, 16.252], [6.321, 1.384, 23.643], [1.103, 5.447, 18.106], [2.824, 0.014, 22.166], [1.066, 1.428, 21.687], [6.326, 0.015, 22.17], [4.57, 1.424, 21.686], [7.981, 3.247, 17.926], [9.825, 0.018, 22.173], [9.825, 9.082, 23.705], [7.414, 1.729, 15.06], [4.575, 9.397, 21.881], [8.074, 1.428, 21.691], [4.575, 7.93, 23.276], [0.984, 1.384, 19.578], [9.755, 4.517, 18.114], [1.071, 2.676, 23.277], [2.928, 9.554, 18.383], [6.318, 3.825, 23.7], [1.075, 6.994, 19.554], [8.051, 1.647, 19.527], [6.291, 4.446, 18.15], [8.076, 7.931, 23.277], [4.437, 5.792, 18.028], [6.322, 5.265, 22.176], [2.822, 5.266, 22.182], [4.629, 7.016, 19.607], [9.798, 5.459, 20.039], [1.074, 7.932, 23.282], [9.822, 1.386, 23.647], [7.838, 0.608, 17.762], [2.851, 0.281, 20.059], [5.63, 10.054, 13.85], [9.824, 5.268, 22.183], [8.077, 6.676, 21.695], [8.226, 6.953, 19.648], [9.742, 0.42, 20.09], [2.841, 8.092, 19.894], [8.074, 4.15, 21.89], [8.078, 9.399, 21.884], [2.892, 5.531, 20.031], [2.824, 6.637, 23.653], [6.29, 5.596, 19.947], [2.82, 1.383, 23.638], [1.073, 4.152, 21.895], [6.327, 6.635, 23.647], [6.252, 9.674, 18.133], [2.839, 4.624, 16.22], [4.569, 4.148, 21.885], [8.072, 2.679, 23.277], [9.821, 3.827, 23.709], [4.612, 1.782, 19.54], [10.078, 2.757, 19.078], [1.07, 6.679, 21.699], [8.187, 5.85, 17.946], [0.405, 3.571, 12.29], [4.62, 4.793, 14.685], [5.529, 8.372, 11.647], [4.729, 8.987, 15.214], [2.848, 6.958, 16.411], [1.188, 4.476, 15.062], [7.238, 6.646, 14.97], [4.604, 0.396, 18.058], [0.685, 8.526, 13.58], [4.656, 3.224, 18.015], [9.534, 8.348, 15.528], [4.663, 6.808, 10.166], [1.057, 6.495, 15.134], [7.887, 10.057, 14.909], [6.529, 6.215, 11.38], [2.938, 9.274, 16.055], [6.366, 2.839, 19.761], [0.747, 9.655, 16.16]]}, "structure_after_r2SCAN": {"cell_angstrom": [10.5, 10.5, 29.0], "elements": "Si O O Si O O Si O O O O O O O O O O O Si Si O Si O O O O Si Si O O Si O O Si Si O Si O Si Si O O O O Si Si O O O O O O O Si Si O O O Si Si Si O O Si O O O Si O O O Si O O O O Hf O O O O Hf O O O O Hf O O O O O O Hf O Hf O O Hf O O O O Hf Hf Hf Hf Hf O Hf Hf Hf Hf O Hf Hf Hf O Hf O O O O Hf O Hf O O O O O O O O O O Hf O O Hf O Hf O O O O Y O Mg Y Mg Y O O O O O O Y Y O O Y", "tags": "0010011010001101100100001001101110110010011110000110110111001001011101011112112111121122221212222122122211212111212211221112211122121222112221121111111111111111111", "positions_angstrom": [[9.808, 4.388, 6.086], [6.827, 3.411, 7.88], [9.429, 6.554, 13.914], [0.954, 9.727, 6.534], [6.502, 7.398, 5.538], [4.944, 7.202, 14.96], [2.969, 4.446, 9.214], [2.878, 5.903, 8.442], [8.544, 7.234, 9.918], [0.759, 0.532, 5.548], [5.803, 4.938, 6.09], [9.678, 7.114, 7.542], [6.664, 5.082, 15.942], [3.979, 10.155, 11.212], [9.866, 4.404, 7.701], [3.45, 8.585, 9.264], [7.641, 8.596, 13.148], [4.779, 7.23, 7.375], [6.358, 0.833, 6.522], [7.718, 1.384, 10.656], [8.28, 4.0, 5.692], [10.03, 7.358, 5.978], [0.396, 3.266, 5.594], [7.738, 0.859, 7.42], [6.26, 4.539, 10.248], [0.888, 8.255, 5.852], [6.811, 3.658, 6.284], [9.863, 6.472, 10.661], [1.408, 10.081, 11.146], [4.859, 0.7, 7.238], [0.246, 4.252, 8.969], [2.829, 7.941, 11.808], [9.082, 5.243, 11.464], [3.263, 0.778, 7.672], [5.89, 3.412, 9.211], [2.736, 4.41, 10.837], [3.914, 7.117, 8.718], [10.159, 9.804, 7.556], [6.477, 9.532, 12.468], [6.037, 6.415, 6.733], [4.265, 3.652, 8.699], [2.791, 4.013, 13.456], [6.387, 1.99, 9.923], [1.683, 3.697, 8.62], [4.076, 8.503, 10.846], [0.844, 1.93, 6.399], [7.196, 6.24, 7.892], [6.655, 10.052, 5.541], [10.175, 5.834, 5.412], [2.513, 1.921, 11.682], [0.35, 5.722, 9.661], [2.39, 1.992, 6.962], [0.194, 7.655, 11.306], [2.712, 0.562, 10.802], [7.415, 8.677, 5.935], [4.969, 8.745, 17.712], [10.003, 3.259, 9.96], [2.965, 0.981, 9.256], [9.21, 0.554, 8.068], [8.287, 7.394, 8.31], [2.173, 3.473, 12.072], [6.299, 2.237, 5.677], [8.869, 8.301, 5.291], [1.358, 8.634, 11.906], [10.222, 1.77, 7.598], [8.432, 2.506, 11.684], [7.266, 0.145, 11.578], [9.593, 3.624, 11.462], [7.6, 8.695, 7.577], [8.845, 0.701, 9.65], [2.43, 9.941, 7.202], [10.541, 7.566, 14.414], [6.807, 0.704, 19.703], [6.425, 5.726, 13.239], [3.023, 3.102, 19.167], [6.759, 9.502, 23.411], [3.365, 4.738, 18.075], [10.249, 8.399, 19.254], [3.26, 9.505, 23.412], [10.137, 0.939, 15.317], [1.842, 8.483, 17.551], [9.068, 2.426, 16.028], [10.479, 4.026, 15.978], [5.005, 7.099, 21.408], [1.751, 0.739, 17.601], [7.007, 8.52, 19.14], [5.003, 3.102, 22.984], [10.257, 7.063, 23.369], [1.507, 9.824, 21.599], [3.257, 4.25, 23.422], [7.002, 9.269, 16.029], [6.754, 1.809, 23.355], [1.519, 5.822, 17.839], [3.257, 0.439, 21.879], [1.499, 1.854, 21.399], [6.759, 0.44, 21.882], [5.003, 1.849, 21.399], [8.42, 3.59, 17.688], [10.258, 0.444, 21.885], [10.259, 9.507, 23.417], [7.741, 1.985, 14.796], [5.008, 9.822, 21.593], [8.507, 1.853, 21.403], [5.009, 8.356, 22.989], [1.413, 1.762, 19.289], [10.162, 4.873, 17.833], [1.504, 3.102, 22.989], [3.332, 9.92, 18.072], [6.752, 4.25, 23.412], [1.472, 7.378, 19.277], [8.495, 2.035, 19.257], [6.713, 4.774, 17.95], [8.51, 8.356, 22.99], [4.855, 6.15, 17.778], [6.755, 5.69, 21.888], [3.256, 5.691, 21.895], [5.055, 7.414, 19.314], [10.213, 5.856, 19.746], [1.508, 8.358, 22.994], [10.255, 1.811, 23.36], [8.264, 0.978, 17.5], [3.286, 0.663, 19.758], [5.798, 10.265, 13.699], [10.257, 5.693, 21.896], [8.51, 7.102, 21.407], [8.641, 7.328, 19.355], [10.169, 0.814, 19.803], [3.263, 8.48, 19.588], [8.508, 4.576, 21.602], [8.511, 9.824, 21.597], [3.305, 5.932, 19.768], [3.257, 7.063, 23.365], [6.722, 5.992, 19.689], [3.253, 1.808, 23.35], [1.506, 4.577, 21.607], [6.76, 7.06, 23.36], [6.679, 10.066, 17.876], [3.193, 4.929, 16.015], [5.002, 4.573, 21.597], [8.505, 3.104, 22.989], [10.254, 4.253, 23.421], [5.017, 2.139, 19.256], [10.53, 3.155, 18.833], [1.503, 7.104, 21.411], [8.571, 6.193, 17.658], [0.498, 3.592, 12.308], [4.961, 4.922, 14.586], [5.632, 8.461, 11.547], [5.096, 9.238, 15.158], [3.151, 7.247, 16.154], [1.526, 4.719, 14.898], [7.447, 6.908, 14.829], [5.029, 0.772, 17.757], [0.824, 8.755, 13.45], [5.05, 3.583, 17.772], [9.835, 8.63, 15.445], [4.683, 6.843, 10.156], [1.339, 6.742, 14.958], [8.243, 10.335, 14.595], [6.613, 6.295, 11.269], [3.27, 9.574, 15.805], [6.78, 3.218, 19.489], [1.09, 9.981, 15.905]]}, "run_times": ["melt and quench of 2 cells with the learned potential PET-MAD, 64 runs (163 atoms): 2,088 to 6,359 s each on 4 vCPUs (AMD EPYC, Intel Xeon).", "r²SCAN relaxation, 127 runs (163 atoms): 118 to 863 s each on 16 vCPUs (AMD EPYC, Intel Xeon).", "HSE06 single point, 4 runs (163 atoms): 732 to 803 s each on 16 vCPUs (AMD EPYC, Intel Xeon)."]}